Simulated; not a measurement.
{"conductor": "MoSi2 (C11b)", "space_group": "I4/mmm (139)", "shape": "a free-standing (110) film", "atoms_in_the_bare_cut's_repeat": "MoSi2", "nominal_thickness_nm_at_r²SCAN's_lattice": 0.23, "series": ["The (110) films of MoSi2 (C11b)"], "about": "The ballistic conductance counts the channels that are open along the current, with the atoms at rest. It's the most that this perfect periodic structure could pass, with ideal contacts, and isn't a resistivity: a real line conducts far less once it's longer than a mean free path, and roughness can scatter its surface's states most.", "method": "Plane-wave PAW DFT in VASP, in r²SCAN, PBEsol and RPBE, at 450 eV, with the datasets Si and Mo_pv, about 15 Å of vacuum and no dipole correction. The structure is r²SCAN's, and in PBEsol and RPBE it's scaled evenly to that method's own bulk volume, without being relaxed again. The self-consistent run, which gives the work function, has a Gaussian smearing of 0.06 eV, and k-points that span 60 Å or more. In its fixed potential we took the bands and their slopes at 637 k-points in r²SCAN, on a mesh that is 2 times as fine near the Fermi level. Our own script then continued each level linearly across its cell of that mesh, found the chemical potential at 300 K, and averaged the number of open channels over the electrons' energies. The bulk's values are calculated likewise, along the same direction. The nominal thickness is that of a layer that holds the conductor's atoms at the bulk's mean volume for an atom. The excess energy is at 0 K, over as much of the bulk crystal as its atoms make. 1 fΩ m² is 10⁻¹⁵ Ω m², and one quantum is 77.5 µS.", "structure_found_by": "It's a flat cut through the crystal. It keeps r²SCAN's bulk lattice along its plane, in the shortest repeat. PBEsol relaxed all its atoms, both as cut and from a shaken start with no symmetry. The shaken one ended no lower, to within 4 meV, so r²SCAN then relaxed the other. Longer repeats and other packings weren't searched, so it needn't be the lowest form, and a real film might reconstruct or break up. r²SCAN's relaxation has 0.1 eV of smearing, and k-points that span 40 Å or more. With those it also tried a start with parallel moments. The cell is 0.549 eV lower with moments, so it was relaxed again with them, and the other methods start from those. Each method's final run also started from larger moments, whose state is taken, with no further relaxation, if it's over 3 meV lower. Another magnetic order may be lower still.", "tests": "Our sums gave free electrons' exact conductance within 1% in one, two and three dimensions, but they can miscount at a node or a small gap, usually upwards, unless the mesh there is very fine. Several metals' bulk conductances are within about 1% of those that a second code, our DFT code, gave by another method, and CoSi's and CuAl2's within 3%. A finer mesh moved most tested bulks' by at most about 1%. In seven films, of Cu, Ru, Mo, NiAl, MoP, CoSi and NbAs, a cutoff of 600 eV, 5 Å more vacuum, denser k-points or a finer mesh for the bands moved r²SCAN's conductance by at most 1.1%, its excess energy by 0.4% and its work function by 0.03 eV (0.7%). ", "lab_check": "The conductance hasn't been checked against measurements. The work functions missed our check, on 24 clean faces of ten elements, in films of 1.5 nm or more, against Derry, Kern and Worth's recommended values (as arXiv:1902.07811 quotes them). On average r²SCAN's were 0.28 eV (5.9%) off, PBEsol's 0.20 eV (4.2%) and RPBE's 0.41 eV (8.7%), mostly too low, where our mark was 5%. Their changes between faces were 38 to 43% off, against a mark of 35%, though about 89% had the right sign.", "doubts": ["Some of these results are doubtful; see the notes after them."], "results": {"r²SCAN": {"ballistic_conductance_along": {"[1-1-1]": {"in_quanta_of_2e2_over_h_per_nm_of_width": 4.88, "per_area_of_the_cross_section_per_fOhm_m2": 1.67, "the_bulk's_per_fOhm_m2": 0.135, "over_the_bulk's": 12.3, "quanta_with_the_chemical_potential_shifted_by_eV": {"-0.2": 4.47, "-0.1": 4.6, "+0.1": 5.15, "+0.2": 4.97}, "percent_in_the_up_spin": 46, "conductivity_over_the_bulk's_if_all_states_had_one_lifetime": 16.1}, "[1-10]": {"in_quanta_of_2e2_over_h_per_nm_of_width": 4.9, "per_area_of_the_cross_section_per_fOhm_m2": 1.68, "the_bulk's_per_fOhm_m2": 0.113, "over_the_bulk's": 14.9, "quanta_with_the_chemical_potential_shifted_by_eV": {"-0.2": 4.47, "-0.1": 4.61, "+0.1": 5.13, "+0.2": 4.89}, "percent_in_the_up_spin": 45, "conductivity_over_the_bulk's_if_all_states_had_one_lifetime": 21.7}}, "density_of_states_at_the_chemical_potential_per_eV_and_atom_of_the_conductor": 0.643, "the_bulk's_density_of_states": 0.0679, "work_function_eV": 4.69, "excess_energy_eV_per_atom": 1.711, "excess_energy_per_nominal_surface_J_m2": 2.32, "moments_in_the_atoms'_spheres_muB": {"least": -0.07, "most": 1.94, "sum": 1.8}}, "PBEsol": {"lengths_scaled_by": 0.9975, "ballistic_conductance_along": {"[1-1-1]": {"in_quanta_of_2e2_over_h_per_nm_of_width": 5.28, "per_area_of_the_cross_section_per_fOhm_m2": 1.81, "the_bulk's_per_fOhm_m2": 0.156, "over_the_bulk's": 11.6, "quanta_with_the_chemical_potential_shifted_by_eV": {"-0.2": 4.41, "-0.1": 4.79, "+0.1": 5.52, "+0.2": 5.49}, "percent_in_the_up_spin": 44, "conductivity_over_the_bulk's_if_all_states_had_one_lifetime": 15.2}, "[1-10]": {"in_quanta_of_2e2_over_h_per_nm_of_width": 5.29, "per_area_of_the_cross_section_per_fOhm_m2": 1.82, "the_bulk's_per_fOhm_m2": 0.122, "over_the_bulk's": 14.9, "quanta_with_the_chemical_potential_shifted_by_eV": {"-0.2": 4.45, "-0.1": 4.81, "+0.1": 5.48, "+0.2": 5.4}, "percent_in_the_up_spin": 43, "conductivity_over_the_bulk's_if_all_states_had_one_lifetime": 21.8}}, "density_of_states_at_the_chemical_potential_per_eV_and_atom_of_the_conductor": 0.729, "the_bulk's_density_of_states": 0.0801, "work_function_eV": 4.77, "excess_energy_eV_per_atom": 1.88, "excess_energy_per_nominal_surface_J_m2": 2.56, "moments_in_the_atoms'_spheres_muB": {"least": -0.03, "most": 1.63, "sum": 1.57}}, "RPBE": {"lengths_scaled_by": 1.0085, "ballistic_conductance_along": {"[1-1-1]": {"in_quanta_of_2e2_over_h_per_nm_of_width": 5.28, "per_area_of_the_cross_section_per_fOhm_m2": 1.79, "the_bulk's_per_fOhm_m2": 0.145, "over_the_bulk's": 12.3, "quanta_with_the_chemical_potential_shifted_by_eV": {"-0.2": 4.48, "-0.1": 4.84, "+0.1": 5.35, "+0.2": 5.2}, "percent_in_the_up_spin": 44, "conductivity_over_the_bulk's_if_all_states_had_one_lifetime": 16.5}, "[1-10]": {"in_quanta_of_2e2_over_h_per_nm_of_width": 5.27, "per_area_of_the_cross_section_per_fOhm_m2": 1.79, "the_bulk's_per_fOhm_m2": 0.116, "over_the_bulk's": 15.4, "quanta_with_the_chemical_potential_shifted_by_eV": {"-0.2": 4.43, "-0.1": 4.83, "+0.1": 5.31, "+0.2": 5.11}, "percent_in_the_up_spin": 43, "conductivity_over_the_bulk's_if_all_states_had_one_lifetime": 23.4}}, "density_of_states_at_the_chemical_potential_per_eV_and_atom_of_the_conductor": 0.738, "the_bulk's_density_of_states": 0.0802, "work_function_eV": 4.59, "excess_energy_eV_per_atom": 1.559, "excess_energy_per_nominal_surface_J_m2": 2.08, "moments_in_the_atoms'_spheres_muB": {"least": -0.05, "most": 1.79, "sum": 1.69}}, "PBEsol+SOC": {"no_result": "It's magnetic in PBEsol, and we added spin–orbit coupling only where there are no moments."}}, "agreement_on_the_conductance_per_area": {"[1-1-1]": {"range_across_methods_as_percent_of_their_mean": 8, "it_is": "above the bulk's in every method"}, "[1-10]": {"range_across_methods_as_percent_of_their_mean": 8, "it_is": "above the bulk's in every method"}}, "inside_the_film": {"about": "In r²SCAN. The shares of the conductance along [1-1-1] weigh each state by its projections on the atoms' spheres, which favour d orbitals.", "layers": 1, "percent_of_the_conductance_by_layer_from_the_top": [["MoSi2", 100.0]]}, "structure_in_r²SCAN": {"repeat_A": [[4.5187, 0.0, 0.0], [2.2478, 3.9199, 0.0]], "currents'_directions": {"[1-1-1]": [1.0, 0.0, 0.0], "[1-10]": [0.501, -0.865, 0.0]}, "atoms_A": [["Si", 4.511, 2.613, 7.5], ["Si", 2.255, 1.307, 7.5], ["Mo", 0.0, 0.0, 7.5]], "their_moments_muB": [-0.06, -0.06, 1.96]}, "notes_on_the_results": {"doubts": ["It has moments in r²SCAN, unlike the bulk in these runs. r²SCAN tends to overestimate a metal's moments, so they may be too large or spurious."]}, "run_times": ["r²SCAN relaxation of a bulk crystal, in VASP, 2 runs (3 atoms): 66 to 120 s each on 16 vCPUs (AMD EPYC).", "r²SCAN bands of a bulk crystal, in VASP (3 atoms): 1,870 s on 32 vCPUs (AMD EPYC).", "PBEsol relaxation of a bulk crystal, in VASP, 2 runs (3 atoms): 22 to 82 s each on 16 vCPUs (AMD EPYC).", "PBEsol bands of a bulk crystal, in VASP (3 atoms): 636 s on 32 vCPUs (AMD EPYC).", "RPBE relaxation of a bulk crystal, in VASP, 2 runs (3 atoms): 21 to 88 s each on 16 vCPUs (AMD EPYC).", "RPBE bands of a bulk crystal, in VASP (3 atoms): 575 s on 32 vCPUs (AMD EPYC).", "PBEsol bands with spin–orbit coupling of a bulk crystal, in VASP (3 atoms): 6,465 s on 32 vCPUs (AMD EPYC).", "PBEsol relaxation of a film, in VASP, 2 runs (3 atoms): 53 to 87 s each on 16 vCPUs (AMD EPYC).", "r²SCAN relaxation of a film, in VASP, 2 runs (3 atoms): 60 to 263 s each on 16 vCPUs (AMD EPYC).", "r²SCAN single point of a film, in VASP, 2 runs (3 atoms): 145 to 228 s each on 16 vCPUs (AMD EPYC).", "r²SCAN bands of a film, in VASP (3 atoms): 1,836 s on 16 vCPUs (AMD EPYC).", "r²SCAN single point of a bulk crystal, in VASP (3 atoms): 159 s on 16 vCPUs (Intel Xeon).", "PBEsol bands of a film, in VASP (3 atoms): 1,049 s on 16 vCPUs (AMD EPYC).", "PBEsol single point of a film, in VASP (3 atoms): 111 s on 16 vCPUs (AMD EPYC).", "PBEsol single point of a bulk crystal, in VASP (3 atoms): 127 s on 16 vCPUs (AMD EPYC).", "RPBE bands of a film, in VASP (3 atoms): 1,062 s on 16 vCPUs (AMD EPYC).", "RPBE single point of a film, in VASP (3 atoms): 98 s on 16 vCPUs (AMD EPYC).", "RPBE single point of a bulk crystal, in VASP (3 atoms): 90 s on 16 vCPUs (Intel Xeon)."]}